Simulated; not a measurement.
{"formula": "YMgSe2", "space_group": "R3m", "property": "orbital make-up of the electronic states", "method": {"name": "r²SCAN, with Löwdin's projections of the states", "program": "our DFT code", "known_error": "In our tests on 61 crystals, our DFT code and VASP agreed within 0.05 eV on a centre and 1 point on a share nine times in ten, but another choice of orbitals often changes a share by 10 to 60% of itself, and typically moves a centre by 0.1 eV, or by 0.3 for an early metal's d and 0.7 for a metal's p."}, "notes": ["Our DFT code projects the states on free atoms' orbitals, made orthogonal by Löwdin's method, and our own script averages over energy, so counts and shares are approximate.", "A shell's centre is the mean energy of the middle 80% of its filled states, over all its element's atoms, and its marks are the means around their 10% and 90% points. Its count includes its share of the bonds, so a formally empty shell has one too.", "Energies are from the Fermi level, and states are counted down to −17 eV. A shell may have gaps between its marks, so its centre is a mean and needn't be a level. Weight in a distant band can pull a mark far out, and the centre too.", "Densities of states are of both spins, and are converged to about 5%, except beside narrow peaks and in dips. Those at the Fermi level are averaged over about 0.1 eV, so beside a steep edge they take in its tail.", "The rest of the states lies in shells that aren't named, such as most elements' outer s, or in no orbital, as between the atoms. Most metals' empty p shells aren't projected on, so their neighbours' counts and shares take in part of that weight.", "The d shell of Y is wide enough to take in part of the neighbours' states, so its weight in the filled states and at the Fermi level can be too high.", "These states are calculated without spin–orbit coupling, which would split Se 4p.", "The remaining notes are on the crystal's structure and ground state.", "r²SCAN can give a metal moments that are too large, or that the real one lacks, and can choose the wrong order."], "caution": "The crystal's structure or ground state is in some doubt; see the notes after the results.", "values": {"filled_shells": {"Y 4d": {"electrons_per_atom": 2.1, "centre_eV": null, "lower_mark_eV": null, "upper_mark_eV": -0.6}, "Se 4p": {"electrons_per_atom": 5.0, "centre_eV": -4.6, "lower_mark_eV": -6.3, "upper_mark_eV": -3.3}}, "states_at_the_fermi_level_per_eV_per_atom": 0.085, "mean_states_per_eV_per_atom_in_ranges_from_the_fermi_level": {"−1.5 to 0 eV": 0.17, "−0.3 to 0 eV": 0.031, "0 to 0.3 eV": 0.23, "0 to 1.5 eV": 0.29}, "shares_at_the_fermi_level_percent": {"Y 4d": 73, "Se 4p": 9, "the rest": 18}, "states_at_the_fermi_level_per_eV_per_atom_of_its_element": {"Y 4d": 0.25, "Se 4p": 0.016}}, "structure": {"cell": {"a": 3.876, "c": 20.822}, "sites": [["Y", "3a", 0, 0, 0], ["Mg", "3a", 0, 0, 0.1678], ["Se", "3a", 0, 0, 0.5745], ["Se", "3a", 0, 0, 0.7576]], "relaxed_in": "r²SCAN", "starting_structure": "a calculated one from the Alexandria database"}, "ground_state": {"method": "r²SCAN", "program": "our DFT code", "energy_above_hull_meV_per_atom": 72, "magnetic_order": "ferromagnetic", "kind_of_order_is_decided_in_this_method": false}, "notes_on_the_results": {"notes": ["Part of Y 4d lies far down, among the s bands, which pull its lower mark down to −10.9 eV, and can pull its centre too, which comes out at −3.58 eV, so neither is given as a value.", "Within 1.5 eV of the Fermi level the density of states, per eV and atom and averaged over about 0.1 eV, is highest (0.68) at the upper end of that range. Unaveraged, it is under 0.002, as in a gap or a very light band, from about −2.80 to −1.30 eV.", "The remaining notes are on the crystal's structure and ground state.", "The magnetic order is undecided, since the lowest states are too close to rank with confidence.", "The Y ions lie on a symmetry axis and, by a rough count from the net moment, may have their d level partly filled, and no run started from a Jahn–Teller distortion that alternates from ion to ion. So r²SCAN could have missed a gap that needs such a distortion, or an order of the orbitals or charges."]}, "run_times": {"this_property": ["Our DFT code, r²SCAN single point with density of states (4 atoms, 11×11×11 k-mesh, 20×20×20 k-mesh for the density of states, spin-polarised): 65 s on 16 vCPUs (Intel Xeon)."]}}